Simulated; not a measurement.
{"formula": "TlInCl2", "space_group": "P4mm", "property": "band gap", "method": {"name": "HSE06, without phonons or spin–orbit coupling, but for the values that name the coupling", "program": "dft", "known_error": "In our tests on ten halides of Tl or Pb, HSE06 without spin–orbit coupling missed the measured gap by 0.3 eV on average, either way."}, "notes": ["HSE06's band edges were sought on its k-mesh, at points where the ground state's bands lie at or near their edges, and where its own levels pointed to a narrower gap. So a place that symmetry doesn't fix is usually taken from those bands, and is only rough.", "The change that spin–orbit coupling makes to the gap is from HSE06 made self-consistent with it.", "In our tests on five halides of Tl or Pb, HSE06's gap with the coupling was 0.4 to 1.0 eV narrower than the measured one.", "Coordinates of k are in the reciprocal axes of the conventional cell."], "caution": "The crystal's structure or ground state is in some doubt; see the notes after the results.", "values": {"band_gap_eV": 2.75, "gap_type": "indirect, but nearly direct", "valence_top_at": "R", "conduction_bottom_at": "near k = (0.39, 0.01, 0.5)", "least_direct_gap_eV": 2.76, "least_direct_gap_at": "near k = (0.39, 0.01, 0.5)", "band_gap_with_spin_orbit_eV": 2.51, "gap_type_with_spin_orbit": "direct, or nearly so", "least_direct_gap_with_spin_orbit_eV": 2.51}, "structure": {"cell": {"a": 4.242, "c": 6.58}, "sites": [["Tl", "1a", 0, 0, 0], ["In", "1b", 0.5, 0.5, 0.4384], ["Cl", "1a", 0, 0, 0.5377], ["Cl", "1b", 0.5, 0.5, 0.854]], "relaxed_in": "r²SCAN+rVV10", "starting_structure": "a calculated one from the Alexandria database"}, "ground_state": {"method": "r²SCAN+rVV10", "program": "dft", "energy_above_hull_meV_per_atom": 47, "band_gap_eV": 2.39, "band_gap_with_spin_orbit_eV": 2.14, "magnetic_order": "none"}, "notes_on_the_results": {"notes": ["At their nearest, the two edges' k-points lie 0.16 Å⁻¹ apart.", "The remaining notes are on the crystal's structure and ground state.", "The crystal's relaxation moved far from the starting structure.", "Another structure of this formula, one from Alexandria in space group Amm2, lies 21 meV per atom below the crystal."]}, "run_times": {"this_property": ["HSE06 single point with band energies, 2 runs (4 atoms): 9 s (72 k-points, bands at 7 k-points) and 12 s (32 k-points, bands at 3 k-points) on 16 vCPUs (Intel Xeon).", "HSE06+SOC single point with band energies (4 atoms, 32 k-points, bands at 3 k-points): 24 s on 16 vCPUs (Intel Xeon).", "Together these used 12 vCPU-minutes."]}}